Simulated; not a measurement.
{"formula": "CaMoO4", "space_group": "I4_1/a", "property": "the electronic and static permittivities, Born charges and optical vibrations at Γ", "method": {"name": "the dielectric response, starting from the crystal as relaxed in LDA", "program": "our DFT code", "run_in": "LDA", "as_run": ["Our DFT code calculated the response to a field and the vibrations at Γ by perturbation theory in LDA, for the relaxed crystal."], "by_quantity": ["birefringence: LDA, of the electrons alone, at long wavelengths; in size", "refractive index: LDA, of the electrons alone, at long wavelengths"], "in_general": "Perturbation theory gives the electronic permittivity and, except in most magnets, the Born charges. Where it can't take the ground state's functional, another stands in. Harmonic vibrations give the ions' part. Against measurements, r²SCAN's electronic permittivity was typically 5% off (HSE06's 2%), at worst 31% high or 66% low, and the top frequency 3%. Across 120 crystals, r²SCAN's static permittivity was typically 4% off below 20, and 21% above. Our DFT code gives the electrons' response and force constants. A repeat uses VASP. Our own scripts take slopes where runs give only forces or Berry phases, impose symmetry and sum rules, find the modes, and apply Gonze and Lee's formulas."}, "notes": ["Our DFT code calculated the response to a field and the vibrations at Γ by perturbation theory in LDA, for the relaxed crystal."], "structure": {"origin_choice": 2, "cell": {"a": 5.134, "c": 11.066}, "sites": [["Ca", "4a", 0, 0.25, 0.125], ["Mo", "4b", 0, 0.25, 0.625], ["O", "16f", 0.1579, 0.0075, 0.7121]], "relaxed_in": "LDA", "starting_structure": "a measured one from the Crystallography Open Database"}, "values": {"electronic_permittivity": 4.24, "static_permittivity": 12.1, "refractive_index": 2.06, "birefringence": 0.016, "lowest_optical_vibration_at_Γ_in_cm⁻¹": 101, "highest_vibration_at_Γ_without_the_longitudinal_shift_in_cm⁻¹": 890, "highest_vibration_at_Γ_with_the_longitudinal_shift_in_cm⁻¹": 915}, "notes_on_the_results": {"notes": ["Electronic permittivity ε∞, with the ions held: 4.22 in the plane of a and b and 4.29 along c, with a mean of 4.24. Well below the gap and above the vibrations, the mean gives a refractive index of 2.060, and the birefringence is 0.016, with the higher index for a field along c.", "Born charges in e, as means over directions: Ca +2.91, Mo +4.72, O −1.91 (principal values −3.36, −1.26 and −1.10).", "Static permittivity, with the ions free and the cell held: 12.9 in the plane of a and b and 10.4 along c, with a mean of 12.1. Of the 7.82 that the ions add to the mean, 2.56 comes from the vibration at 219 cm⁻¹ (kinetic energy 74% Ca and 17% Mo), 1.74 from that at 141 cm⁻¹ (94% O) and 1.48 from that at 240 cm⁻¹ (61% O and 39% Ca). The polar vibrations' mean frequency, weighted by what each adds and taken over inverse squares, is 211 cm⁻¹.", "Optical vibrations at Γ, without the longitudinal shift, run from 101 to 890 cm⁻¹, and number 33. The lowest one's kinetic energy is 72% Mo and 25% O, and the highest one's 100% O. With the field that a long polar wave brings, the highest frequency in any direction is 915 cm⁻¹, and that vibration's kinetic energy is 79% O and 20% Mo."]}, "run_times": {"this_calculation": ["Our DFT code, LDA DFPT Γ-point phonons, permittivity and Born charges with their ground state (12 atoms, 75 k-points): 2.1 min on 16 vCPUs (Intel Xeon)."]}}